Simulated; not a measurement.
{"formula": "Sr3Ni2", "space_group": "Cmmm", "property": "plasma frequency and Fermi velocity", "method": {"name": "r²SCAN", "program": "The DFT code and BoltzTraP2 26.3.1", "known_error": "In our tests on 28 metals, its plasma frequencies missed the measured ones by 13% in the median and were mostly too high, most of all in the magnets Fe and FeSn, at 1.7 and 2.6 times the measured."}, "notes": ["BoltzTraP2 interpolated the bands from 654 irreducible k-points. The sums over the Fermi surface are at 300 K, without spin–orbit coupling. The plasma frequency is Drude's, unscreened. All electrons are taken to have one mean free path λ, which isn't calculated. Correlations that make electrons heavier are left out.", "These are the figures of the magnetic order that is given, and can change much with that order."], "caution": "The crystal's structure or ground state is in some doubt; see the notes after the results.", "values": {"plasma_frequency_eV": 2.57, "rms_fermi_velocity_1e5_m_per_s": 3.72, "resistivity_times_mean_free_path_1e-16_ohm_m2": 30.2, "lowest_plasma_frequency_eV": 2.17, "highest_plasma_frequency_eV": 2.82, "resistivity_times_mean_free_path_along_best_axis_1e-16_ohm_m2": 23.5, "resistivity_times_mean_free_path_along_worst_axis_1e-16_ohm_m2": 45.8, "spin_polarisation_of_current_percent": -15}, "structure": {"cell": {"a": 4.185, "b": 17.007, "c": 4.446}, "sites": [["Sr", "2a", 0, 0, 0], ["Sr", "4j", 0, 0.341, 0.5], ["Ni", "4i", 0, 0.2223, 0]], "relaxed_in": "r²SCAN", "starting_structure": "a calculated one from the Alexandria database"}, "ground_state": {"method": "r²SCAN", "program": "dft", "energy_above_hull_meV_per_atom": 88, "magnetic_order": "ferromagnetic", "kind_of_order_is_decided_in_this_method": false}, "notes_on_the_results": {"notes": ["The plasma frequency is 2.82 eV along a, 2.66 along b and 2.17 along c, with a root mean square of 2.57.", "The resistivity times λ is 23.5 × 10⁻¹⁶ Ω m² along a, 28.6 along b and 45.8 along c, with a harmonic mean of 30.2.", "The mean plasma frequency is 1.67 eV for the majority spin and 1.95 eV for the minority spin, which add in squares. In these sums the two spins have 0.19 and 0.38 states per eV and atom, with root-mean-square velocities of 4.18 and 3.46 × 10⁵ m/s. With one relaxation time, the current's spin polarisation is 15%, in favour of the minority spin.", "The remaining notes are on the crystal's structure and ground state.", "The magnetic order is undecided, since the lowest states are too close to rank with confidence. DFT often gives a metal weak moments that the real one lacks, so this one's may not be real."]}, "run_times": {"this_property": ["r²SCAN single point with band energies, 5 runs (5 atoms, 576 k-points, spin-polarised): from 17 s (bands at 108 k-points) to 29 s (bands at 320 k-points) on 16 vCPUs (AMD EPYC), summing to 1.9 min.", "BoltzTraP2, band interpolation and Boltzmann transport, 3 runs (5 atoms, 11 bands): from 5 s (108 irreducible k-points) to 7 s (654 irreducible k-points) on 4 vCPUs (AMD EPYC), summing to 18 s.", "Together these used 31 vCPU-minutes."]}}